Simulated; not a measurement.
{"material": "amorphous SiO₂/largely crystalline HfO₂ with an oxide layer of 50% Nb and 50% P", "family": "dipole layers between amorphous silica and largely crystalline hafnia", "design": {"dopant": "P", "codopant": "Nb", "share": 50}, "added_cations_1e14_per_cm2": {"Nb": 3.63, "P": 3.63}, "method": "Learned potentials made this structure. NEP89 quenched the two films, and PET-MAD relaxed them, and then, with every mass set to 25 u, melted the middle of the stack at 5000 K, held it at 3200 K for 4.5 ps, cooled it to 1400 K in 9 ps and then to 100 K, and relaxed it. r²SCAN at 500 eV (PAW, Γ point, dipole correction) then relaxed it for up to 12 steps, towards 0.12 eV/Å. Atoms tagged 0 stayed where the potentials put them, and those tagged 2 moved as one body. The undoped stacks' and crystalline oxides' values were calculated beforehand in the DFT code, with the same PAW files. A threshold shift is the vacuum step of a blank, which is the same stack with a layer of HfO₂, less this stack's. In trials with P alone, no chain of bonds joined the silica to the hafnia in 3 of 16 cells. The shift of such a cell is that of two separate faces with the oxide between them, and not of a bonded gate stack.", "check_against_measurements": "This method missed its check: for six elements, differences between mean shifts were 0.32 V off, where 0.25 was allowed and predicting no change gives 0.44. That supports a large change's direction, and not its size. The other quantities are unchecked. No measured shift was compared for Nb. No measured shift was compared for P.", "limits": "There is no silicon channel, gate metal or fixed charge, and the layer was put at the interface by hand. The potentials have no explicit long-range electrostatics. PET-MAD's energies favour large dipoles more than r²SCAN's do, so it probably exaggerates differences between layers. The slab's free faces can set its gap. The melt's height is fixed by an assumed volume for each oxide, which the added thickness mostly repeats.", "note": "This is one small glass. Its step scatters from glass to glass by 0.6 to 1.2 V, depending on the layer, so only the mean of many is a prediction. A state's shares are as the DFT code divides it among the atoms, and another division would give other shares.", "zero_of_the_shifts": "The blank only adds HfO₂ to HfO₂, which should shift nothing, yet its vacuum step lies 0.26 ± 0.05 V from that of the stack with no layer, for an unknown cause. So the zero of these shifts is unsure by about that much, and those from the blank were mostly more negative than the measured ones.", "threshold_shift_of_all_cells_V": {"mean": -0.368, "standard_error": 0.099, "cells": 125, "mean_from_the_stack_with_no_layer": -0.098}, "r2SCAN": {"vacuum_step_hafnia_less_silica_eV": -2.914, "slab_gap_eV": 3.171, "highest_filled_state_shares": {"O": 0.96, "Si": 0.03, "Hf": 0.0, "P": 0.0, "Nb": 0.0}, "lowest_empty_state_shares": {"O": 0.32, "Si": 0.0, "Hf": 0.06, "P": 0.01, "Nb": 0.61}, "threshold_shift_V": 1.624, "largest_force_left_eV_per_angstrom": 0.09, "dopants": {"Nb": {"effective_coordination_number": 4.67, "oxygen_bond_angstrom": 1.918, "share_of_its_oxygens_on_Si": 0.05, "share_of_its_oxygens_on_Hf": 0.62}, "P": {"effective_coordination_number": 3.85, "oxygen_bond_angstrom": 1.533, "share_of_its_oxygens_on_Si": 0.12, "share_of_its_oxygens_on_Hf": 0.31}}, "Si_O_Si_bridges": 46, "oxygens_on_one_Si": 4, "O_O_bonds": 0}, "structure_from_the_learned_potentials": {"cell_angstrom": [10.5, 10.5, 30.0], "elements": "O O O Si O Si Si Si Si O O O Si O O Si O O Si O Si O O Si O Si O Si O Si O O O O O Si O O Si O Si O O O O O O Si O O O O O O O Si O Si Si Si Si O Si O O O O O Si O O O O Hf O Hf Hf O O O O O O O O O Hf Hf O O O Hf O Hf O O O O Hf O Hf O O O Hf O Hf Hf O O O O Hf Hf Hf O Hf Hf O Hf O O O Hf Hf Hf O O O Hf O Hf O O O O O O O O Hf O O O O O O P P O P O O O O Nb O O O O O O O P O O Nb O O Nb Nb O", "tags": "1010011110010111110000110000100011111101010100100001000111101011010101002212212212222111212111222221221121112122122111121111221212211121211112221111111111111111111111111111", "positions_angstrom": [[2.892, 5.023, 10.166], [8.64, 5.703, 7.561], [1.96, 9.683, 9.163], [5.654, 4.928, 6.752], [6.681, 10.021, 8.861], [5.917, 0.936, 9.13], [1.018, 3.857, 12.934], [2.832, 6.012, 11.462], [1.587, 4.773, 9.243], [6.353, 4.644, 8.198], [8.553, 8.902, 7.443], [1.597, 2.486, 12.28], [1.719, 0.686, 8.542], [8.146, 0.613, 12.17], [9.577, 6.276, 11.093], [9.243, 10.149, 11.461], [4.428, 0.756, 9.724], [0.206, 0.218, 11.83], [2.967, 1.622, 5.973], [2.766, 3.223, 5.662], [8.082, 9.222, 8.941], [2.188, 3.916, 8.031], [7.937, 7.788, 9.635], [1.509, 1.121, 11.435], [8.873, 7.211, 5.414], [7.969, 4.474, 8.408], [9.904, 9.843, 5.402], [2.728, 4.519, 6.616], [9.955, 4.04, 12.385], [0.227, 0.651, 5.943], [0.451, 7.987, 6.784], [4.494, 1.259, 5.48], [6.451, 2.318, 13.046], [9.101, 10.133, 9.829], [8.345, 4.332, 9.977], [2.765, 8.309, 9.489], [1.446, 1.562, 9.86], [7.002, 6.565, 11.586], [8.563, 2.838, 6.02], [2.837, 0.23, 11.725], [8.208, 5.837, 5.991], [6.68, 1.756, 10.336], [2.876, 1.287, 7.568], [5.516, 0.029, 11.95], [8.455, 3.114, 7.634], [5.592, 3.574, 5.886], [1.894, 5.198, 12.528], [9.53, 8.482, 6.23], [0.432, 0.506, 7.559], [6.58, 5.996, 5.943], [1.726, 0.815, 5.281], [2.202, 7.353, 10.72], [4.114, 5.325, 6.877], [0.811, 6.047, 8.57], [7.326, 1.817, 5.605], [8.354, 7.322, 11.126], [8.93, 7.998, 15.797], [4.2, 10.263, 11.0], [5.84, 6.215, 12.625], [1.43, 6.865, 7.318], [6.674, 1.193, 11.882], [1.761, 5.754, 6.167], [9.651, 4.677, 10.912], [0.404, 4.093, 10.072], [8.563, 4.352, 5.335], [4.348, 6.219, 12.029], [5.712, 1.647, 7.719], [4.149, 8.809, 10.236], [5.797, 2.002, 6.148], [8.833, 8.643, 11.943], [2.737, 7.598, 7.948], [9.898, 2.016, 5.639], [8.084, 3.115, 22.906], [9.558, 10.114, 24.29], [6.122, 0.039, 18.578], [9.56, 3.114, 24.29], [1.721, 8.364, 23.187], [4.162, 8.831, 20.626], [0.354, 4.862, 24.658], [2.834, 6.614, 22.902], [6.294, 6.802, 19.61], [5.555, 6.616, 22.708], [8.413, 1.365, 24.719], [3.162, 4.864, 24.716], [8.082, 6.617, 22.906], [9.304, 7.475, 20.072], [9.203, 9.599, 20.737], [5.709, 10.222, 20.571], [0.353, 8.364, 24.661], [4.249, 4.867, 20.789], [5.554, 10.114, 22.709], [0.492, 6.452, 20.611], [1.544, 4.739, 21.044], [0.372, 3.097, 20.599], [0.307, 3.113, 22.702], [5.602, 1.363, 24.665], [2.836, 3.114, 22.902], [8.413, 8.366, 24.719], [4.308, 3.113, 24.292], [4.127, 1.061, 20.156], [6.971, 1.365, 23.194], [3.161, 1.365, 24.715], [2.199, 4.709, 17.039], [3.006, 7.288, 15.661], [6.973, 4.865, 23.192], [9.451, 1.13, 20.377], [4.545, 6.744, 20.323], [2.486, 10.207, 20.242], [0.305, 10.113, 22.703], [3.3, 10.107, 18.254], [0.305, 6.614, 22.703], [8.414, 4.866, 24.718], [9.798, 7.793, 17.83], [6.969, 8.365, 23.195], [1.723, 4.862, 23.187], [1.635, 1.427, 21.086], [4.354, 1.458, 17.965], [1.091, 3.122, 16.422], [9.152, 9.584, 18.706], [4.305, 10.113, 24.293], [1.394, 8.421, 20.992], [2.673, 1.835, 16.966], [9.638, 4.822, 20.408], [5.415, 3.281, 20.605], [1.722, 1.364, 23.186], [9.558, 6.614, 24.29], [7.318, 9.005, 20.969], [5.602, 4.863, 24.663], [3.667, 8.454, 13.478], [4.306, 6.612, 24.293], [5.557, 3.113, 22.708], [9.76, 1.097, 18.348], [6.927, 4.528, 21.031], [8.673, 5.758, 14.985], [3.16, 8.364, 24.714], [7.208, 9.48, 16.567], [0.353, 1.365, 24.658], [6.601, 1.444, 21.106], [0.399, 2.788, 18.636], [9.574, 3.615, 16.518], [7.897, 5.599, 19.588], [2.833, 10.114, 22.903], [8.082, 10.115, 22.906], [5.601, 8.364, 24.668], [3.482, 6.77, 18.567], [5.027, 8.657, 15.663], [5.664, 1.027, 16.45], [9.808, 6.836, 15.047], [3.642, 8.544, 14.932], [6.432, 6.275, 16.432], [5.906, 3.422, 14.034], [6.155, 4.728, 13.202], [0.34, 1.017, 16.539], [10.441, 7.231, 13.801], [8.646, 6.186, 17.755], [8.018, 4.543, 16.517], [7.984, 1.222, 17.378], [1.08, 8.624, 17.106], [5.025, 3.089, 18.685], [0.258, 6.442, 16.226], [1.003, 0.052, 18.89], [6.962, 3.55, 15.21], [4.538, 3.215, 14.498], [6.793, 0.293, 17.179], [1.061, 3.6, 14.538], [0.846, 6.668, 18.666], [6.751, 7.741, 15.535], [6.239, 7.279, 13.816], [7.451, 4.131, 18.253], [2.218, 6.519, 17.23], [1.828, 10.342, 17.001], [2.859, 9.8, 15.471]]}, "structure_after_r2SCAN": {"cell_angstrom": [10.5, 10.5, 30.0], "elements": "O O O Si O Si Si Si Si O O O Si O O Si O O Si O Si O O Si O Si O Si O Si O O O O O Si O O Si O Si O O O O O O Si O O O O O O O Si O Si Si Si Si O Si O O O O O Si O O O O Hf O Hf Hf O O O O O O O O O Hf Hf O O O Hf O Hf O O O O Hf O Hf O O O Hf O Hf Hf O O O O Hf Hf Hf O Hf Hf O Hf O O O Hf Hf Hf O O O Hf O Hf O O O O O O O O Hf O O O O O O P P O P O O O O Nb O O O O O O O P O O Nb O O Nb Nb O", "tags": "1010011110010111110000110000100011111101010100100001000111101011010101002212212212222111212111222221221121112122122111121111221212211121211112221111111111111111111111111111", "positions_angstrom": [[2.777, 4.964, 10.216], [8.64, 5.703, 7.561], [1.941, 9.686, 9.173], [5.654, 4.928, 6.752], [6.681, 10.021, 8.861], [5.896, 0.918, 9.112], [0.881, 3.89, 12.915], [2.715, 6.011, 11.453], [1.528, 4.741, 9.224], [6.353, 4.644, 8.198], [8.553, 8.902, 7.443], [1.504, 2.521, 12.305], [1.719, 0.686, 8.542], [8.097, 0.61, 12.163], [9.574, 6.292, 10.999], [9.224, 10.176, 11.442], [4.402, 0.723, 9.695], [0.178, 0.252, 11.835], [2.967, 1.622, 5.973], [2.766, 3.223, 5.662], [8.082, 9.222, 8.941], [2.188, 3.916, 8.031], [7.884, 7.808, 9.666], [1.482, 1.158, 11.441], [8.873, 7.211, 5.414], [7.969, 4.474, 8.408], [9.904, 9.843, 5.402], [2.728, 4.519, 6.616], [9.845, 4.054, 12.328], [0.227, 0.651, 5.943], [0.451, 7.987, 6.784], [4.494, 1.259, 5.48], [6.323, 2.268, 13.014], [9.098, 10.149, 9.816], [8.258, 4.337, 9.988], [2.725, 8.3, 9.481], [1.448, 1.572, 9.862], [7.026, 6.575, 11.676], [8.563, 2.838, 6.02], [2.821, 0.278, 11.735], [8.208, 5.837, 5.991], [6.629, 1.745, 10.331], [2.876, 1.287, 7.568], [5.478, -0.028, 11.93], [8.455, 3.114, 7.634], [5.592, 3.574, 5.886], [1.771, 5.237, 12.561], [9.53, 8.482, 6.23], [0.432, 0.506, 7.559], [6.58, 5.996, 5.943], [1.726, 0.815, 5.281], [2.118, 7.341, 10.682], [4.114, 5.325, 6.877], [0.811, 6.047, 8.57], [7.326, 1.817, 5.605], [8.359, 7.336, 11.139], [8.204, 7.891, 15.63], [4.152, 10.26, 10.975], [5.738, 6.176, 12.525], [1.43, 6.865, 7.318], [6.616, 1.154, 11.851], [1.761, 5.754, 6.167], [9.588, 4.688, 10.857], [0.307, 4.063, 10.001], [8.563, 4.352, 5.335], [4.268, 6.206, 11.913], [5.712, 1.647, 7.719], [4.093, 8.787, 10.265], [5.797, 2.002, 6.148], [8.852, 8.669, 11.924], [2.737, 7.598, 7.948], [9.898, 2.016, 5.639], [7.194, 3.231, 22.828], [8.668, 10.23, 24.213], [5.389, 0.084, 18.558], [8.67, 3.23, 24.213], [0.83, 8.48, 23.11], [3.311, 8.903, 20.591], [-0.536, 4.978, 24.58], [1.944, 6.73, 22.825], [5.441, 6.865, 19.497], [4.665, 6.732, 22.631], [7.523, 1.481, 24.641], [2.271, 4.98, 24.639], [7.192, 6.733, 22.829], [8.389, 7.484, 19.968], [8.421, 9.663, 20.635], [4.874, 10.288, 20.516], [-0.537, 8.481, 24.584], [3.415, 4.928, 20.676], [4.664, 10.23, 22.632], [-0.411, 6.54, 20.532], [0.701, 4.861, 20.974], [-0.421, 3.209, 20.507], [-0.583, 3.229, 22.625], [4.712, 1.48, 24.588], [1.946, 3.23, 22.825], [7.523, 8.482, 24.642], [3.418, 3.229, 24.215], [3.293, 1.099, 20.026], [6.081, 1.481, 23.117], [2.27, 1.481, 24.638], [1.446, 4.69, 17.138], [2.258, 7.206, 15.658], [6.082, 4.981, 23.115], [8.622, 1.147, 20.242], [3.72, 6.816, 20.269], [1.661, 10.291, 20.141], [-0.586, 10.229, 22.626], [2.549, 10.091, 18.136], [-0.585, 6.731, 22.626], [7.524, 4.983, 24.64], [8.977, 7.823, 17.681], [6.079, 8.482, 23.118], [0.833, 4.979, 23.11], [0.796, 1.51, 21.013], [3.628, 1.437, 17.859], [0.421, 3.123, 16.351], [8.483, 9.614, 18.625], [3.414, 10.23, 24.216], [0.419, 8.568, 20.906], [1.983, 1.815, 16.816], [8.802, 4.876, 20.323], [4.606, 3.367, 20.493], [0.832, 1.481, 23.109], [8.668, 6.731, 24.213], [6.495, 9.098, 20.894], [4.712, 4.98, 24.585], [2.923, 8.198, 13.406], [3.415, 6.729, 24.215], [4.667, 3.229, 22.631], [9.035, 1.151, 18.214], [6.083, 4.644, 20.966], [8.021, 5.562, 14.966], [2.27, 8.48, 24.637], [6.47, 9.29, 16.712], [-0.537, 1.481, 24.581], [5.726, 1.541, 21.04], [-0.311, 2.813, 18.588], [8.876, 3.502, 16.505], [7.068, 5.678, 19.498], [1.942, 10.231, 22.826], [7.192, 10.231, 22.829], [4.711, 8.48, 24.59], [2.629, 6.869, 18.562], [4.293, 8.528, 15.553], [4.925, 0.848, 16.352], [9.091, 6.68, 14.965], [2.897, 8.403, 14.847], [5.687, 6.104, 16.279], [5.546, 3.37, 13.81], [6.026, 4.683, 13.104], [-0.365, 1.023, 16.426], [9.754, 6.968, 13.71], [7.849, 6.191, 17.662], [7.3, 4.447, 16.495], [7.252, 1.118, 17.227], [0.278, 8.65, 16.988], [4.266, 3.087, 18.573], [-0.474, 6.392, 16.187], [0.274, 0.14, 18.748], [6.281, 3.434, 15.218], [4.106, 3.19, 13.937], [6.054, 0.186, 17.139], [0.712, 3.651, 14.525], [-0.002, 6.755, 18.609], [6.02, 7.65, 15.521], [5.85, 7.286, 13.736], [6.721, 4.1, 18.251], [1.409, 6.504, 17.213], [1.107, 10.318, 16.856], [2.138, 9.695, 15.337]]}, "run_times": ["melt and quench of 2 cells with the learned potential PET-MAD, 64 runs (172 atoms): 2,159 to 6,848 s each on 4 vCPUs (AMD EPYC, Intel Xeon).", "r²SCAN relaxation, 127 runs (172 atoms): 137 to 785 s each on 16 vCPUs (AMD EPYC, Intel Xeon).", "HSE06 single point, 4 runs (172 atoms): 536 to 922 s each on 16 vCPUs (AMD EPYC, Intel Xeon)."]}